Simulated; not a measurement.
{"material": "Fd-3m LuRh₂(100) on Pnma IrGe(001)", "family": "joints between two conductors", "design": {"substrate": "IrGe", "film": "LuRh2", "fit": 1}, "method": "One abrupt interface between two stoichiometric slabs in vacuum, at 0 K, with the film strained to the substrate. Each crystal was relaxed beforehand in r²SCAN+rVV10 in VASP. The learned potential PET-MAD ranked its faces and endings, and with D3 chose the arrangement, and but for a ferromagnet set the film's thinning and inner displacements and each slab's far face, which DFT holds as they are. r²SCAN+rVV10 in our DFT code (PAW, 480 eV, dipole correction) relaxed up to 6 Å on each side of the interface, and the same atoms of each slab alone, for up to three pairs of endings. The values are those of the pair with the highest work of separation less what its two cuts cost in the potential.", "check_against_measurements": {"summary": "The works were compared with published values for 30 pairs. The 6 pairs of solid elements, whose values rest on estimated surface energies, were 0.27 J/m² off (root mean square), but the 24 of a metal on a carbide, nitride or boride, mostly measured as liquid drops and then raised by 28% (the median by which the solid metals' calculated surface energies exceed their liquids' measured surface tensions), were 1.3 J/m² too high on average, and their differences hardly beat predicting none (1.15 against 1.26 J/m²). The work functions of 41 faces, nearly all of elements, were 0.31 eV off, and 0.11 eV too low on average. Works between other compounds, and the distance, are unchecked. About a fifth of the library was added after this comparison: most of its magnets, ordered alloys and semimetals, every crystal of over 24 atoms, and those with Pr, Nd or a noble gas.", "properties": {"work of separation": {"bar": "missed, with an error in a change of 1.18 J/m², against a bar of 0.45 and 1.44 for predicting no change", "least_change_taken_as_resolved": "1.45 J/m²"}, "contact potential": {"bar": "missed, with an error in a change of 0.41 eV, against a bar of 0.30 and 0.82 for predicting no change", "least_change_taken_as_resolved": "0.45 eV"}}}, "known_limit": "Where our DFT code holds a lanthanide's 4f shell in the core, it uses pslibrary's PAW files with an added f projector. That projector was set by agreement with VASP, so a repeat in VASP isn't wholly independent. Where a line on other endings gives only their values, their warnings weren't printed. Such an ending may have a field, charge in its bands, next to no gap or rearranged atoms, as about half of those in a test of junctions did.", "warnings": ["The 4f electrons of Lu are held in the core, as for a trivalent atom.", "Nothing tests whether the two crystals would react, or whether this interface could be grown. Other faces, endings or oxygen contents can give very different values."], "caution": "Some of these results are doubtful; see the notes after them.", "substrate": {"formula": "IrGe", "space_group": "Pnma", "lattice_lengths_A": [5.56, 3.551, 6.255], "face": "(001)", "cells_in_the_ending": 1, "outer_planes_before_relaxing": "Ge, Ir at 0.8 Å, Ir at 1.3 Å, Ge at 2.2 Å", "bare_work_function_eV": 4.75}, "film": {"formula": "LuRh2", "space_group": "Fd-3m", "lattice_lengths_A": [7.389, 7.389, 7.389], "face": "(100)", "cells_in_the_ending": 1, "outer_planes_before_relaxing": "Lu, Rh₂ at 0.9 Å, Lu at 1.8 Å, Rh₂ at 2.8 Å", "bare_work_function_eV": 3.41}, "fit": "3 cells of LuRh₂(100) on 4 of IrGe(001), with [001] along [010], in 79.0 Å² and 127 atoms; the film is strained by +0.3% and −3.9% in the plane and +2.3% along its normal", "values": {"work_of_separation_J_per_m2": 3.4, "shortest_distance_across_A": 2.34, "contact_potential_eV": -1.34}, "standard_errors": {"work_of_separation_J_per_m2": 0.07, "contact_potential_eV": 0.53, "shortest_distance_across_A": 0.03}, "definitions": {"work_of_separation_J_per_m2": "The energy to part the interface into two relaxed slabs, with the film still strained.", "shortest_distance_across_A": "The shortest distance between an atom of the substrate and one of the film.", "contact_potential_eV": "The film's work function less the substrate's, on the bare faces that join.", "standard_errors": "Rough allowances for tied endings, a field in a slab or charge in r²SCAN's bands. They aren't statistical, and leave out the method's own error."}, "search": ["the learned potential PET-MAD, with D3's dispersion, relaxed 32 placings of 3 pairs of endings, and has a work of separation of 3.59 J/m² for this one", "IrGe ends, before relaxing and in one cell of its face, in Ge, Ir at 0.8 Å, Ir at 1.3 Å, Ge at 2.2 Å", "LuRh₂ ends, before relaxing and in one cell of its face, in Lu, Rh₂ at 0.9 Å, Lu at 1.8 Å, Rh₂ at 2.8 Å"], "other_endings": ["in the same DFT with LuRh₂ ending in Rh, Lu at 0.9 Å, Rh₂ at 1.8 Å, Lu at 2.8 Å, which ranks 0.03 J/m² behind: contact potential −0.74 eV and work of separation 3.48 J/m²", "in the same DFT with LuRh₂ ending in Rh₂, Lu at 0.9 Å, Rh₂ at 1.8 Å, Lu at 2.8 Å, which ranks 0.14 J/m² behind: contact potential −0.27 eV and work of separation 3.25 J/m²", "another pair of endings ties with the first, in this ranking or in the potential's alone, so its values could have come first"], "bonding": "shortest distance across 2.34 Å (Rh–Ge, the film's atom first); contacts within 1.17 times their covalent radii and 0.7 Å of both atoms' shortest: Rh–Ge 10.1 per nm² at 2.34–2.81 Å, Lu–Ir 15.2 per nm² at 2.68–3.46 Å, Lu–Ge 10.1 per nm² at 2.74–3.06 Å, Rh–Ir 5.1 per nm² at 2.80–3.11 Å", "structure": {"cell_A": [[-7.102, 0.0, 0.0], [-3.551, -11.12, 0.0], [0.0, 0.0, 38.4]], "symbols": "Ge Ir Ir Ge Ge Ir Ir Ge Ge Ir Ir Ge Ge Ir Ir Ge Ge Ir Ir Ge Ge Ir Ir Ge Ge Ir Ir Ge Ge Ir Ir Ge Ge Ir Ir Ge Ge Ir Ir Ge Ge Ir Ir Ge Ge Ir Ir Ge Ge Ir Ir Ge Ge Ir Ir Ge Ge Ir Ir Ge Ge Ir Ir Ge Rh Rh Lu Rh Rh Lu Rh Rh Lu Rh Rh Lu Rh Rh Lu Rh Rh Lu Rh Rh Lu Rh Rh Lu Rh Rh Lu Rh Rh Lu Rh Rh Lu Rh Rh Lu Rh Rh Lu Rh Rh Lu Rh Rh Lu Rh Rh Lu Rh Rh Lu Rh Rh Lu Rh Rh Lu Rh Rh Lu Rh Rh Lu", "substrate_atoms": 64, "positions_from_the_learned_potential_A": [[-6.21, -3.9, 6.95], [-4.44, -5.54, 7.66], [-4.44, -2.74, 8.1], [-6.21, -1.08, 8.92], [-4.44, -4.47, 9.89], [-6.22, -2.78, 10.71], [-9.77, -11.11, 11.22], [-4.44, -1.72, 12.06], [-6.21, -3.84, 13.03], [-4.48, -5.55, 13.87], [-4.42, -2.76, 14.37], [-6.2, -1.1, 15.11], [-4.4, -4.32, 16.2], [-6.33, -2.79, 17.0], [-6.31, -0.02, 17.34], [-4.45, -1.76, 18.18], [-2.66, -3.9, 6.95], [-7.99, -5.54, 7.66], [-0.89, -2.74, 8.1], [-2.66, -1.08, 8.92], [-7.99, -4.47, 9.89], [-2.66, -2.78, 10.71], [-6.21, -11.11, 11.22], [-0.89, -1.72, 12.06], [-2.66, -3.84, 13.03], [-7.98, -5.57, 13.88], [-0.9, -2.78, 14.38], [-2.66, -1.12, 15.3], [-8.08, -4.52, 16.12], [-2.52, -2.8, 17.16], [-2.61, -0.0, 17.71], [-0.77, -1.54, 18.45], [-6.21, -9.45, 6.95], [-4.44, -11.1, 7.66], [-4.44, -8.3, 8.1], [-6.21, -6.64, 8.92], [-4.44, -10.02, 9.89], [-6.22, -8.34, 10.71], [-6.21, -5.55, 11.22], [-4.44, -7.28, 12.06], [-6.21, -9.4, 13.03], [-0.95, -0.01, 13.83], [-4.41, -8.32, 14.34], [-6.21, -6.76, 15.19], [-4.53, -10.06, 16.02], [-6.04, -8.37, 17.14], [-6.17, -5.56, 17.32], [-4.13, -9.43, 18.61], [-9.76, -9.45, 6.95], [-7.99, -11.1, 7.66], [-7.99, -8.3, 8.1], [-2.66, -6.64, 8.92], [-7.99, -10.02, 9.89], [-2.66, -8.34, 10.71], [-2.66, -5.55, 11.22], [-7.99, -7.28, 12.06], [-9.76, -9.4, 13.03], [-7.92, -11.12, 13.89], [-8.02, -8.33, 14.39], [-2.7, -6.6, 15.23], [-7.93, -9.95, 16.22], [-2.71, -8.34, 16.98], [-2.85, -5.58, 17.6], [-8.01, -7.13, 18.14], [-7.45, -3.98, 31.44], [-2.2, -2.14, 31.45], [-4.83, -3.06, 30.75], [-7.5, -2.12, 29.64], [-2.16, -4.01, 29.65], [-6.6, -4.92, 28.8], [-0.39, -0.27, 27.8], [-5.7, -2.15, 27.8], [-1.27, -3.06, 26.88], [-7.49, -5.84, 25.91], [-5.71, -3.99, 25.91], [-6.6, -1.21, 24.96], [-7.52, -3.98, 24.0], [-2.18, -2.14, 23.93], [-4.67, -2.92, 23.03], [-7.38, -2.05, 22.17], [-2.09, -3.94, 21.84], [-2.86, -1.39, 20.73], [-0.23, -0.12, 20.29], [-5.9, -2.35, 20.03], [-8.02, -4.21, 19.05], [-3.89, -7.69, 31.44], [-5.75, -5.85, 31.45], [-8.38, -6.77, 30.75], [-3.95, -5.83, 29.64], [-5.71, -7.72, 29.65], [-3.05, -8.62, 28.8], [-3.94, -3.97, 27.8], [-2.15, -5.86, 27.8], [-4.82, -6.77, 26.88], [-3.94, -9.55, 25.91], [-9.26, -7.69, 25.91], [-3.05, -4.91, 24.96], [-3.88, -7.62, 24.07], [-5.69, -5.81, 24.09], [-8.38, -6.71, 23.16], [-3.92, -5.69, 22.18], [-5.64, -7.68, 22.24], [-6.44, -4.84, 21.53], [-3.82, -3.98, 19.71], [-2.36, -6.12, 20.25], [-4.88, -6.78, 19.34], [-3.89, -0.27, 31.44], [-9.3, -9.55, 31.45], [-4.83, -10.48, 30.75], [-7.5, -9.53, 29.64], [-5.71, -0.3, 29.65], [-3.05, -1.21, 28.8], [-7.49, -7.68, 27.8], [-5.7, -9.56, 27.8], [-8.38, -10.47, 26.88], [-3.94, -2.13, 25.91], [-2.16, -0.28, 25.91], [-6.6, -8.62, 24.96], [-3.95, -0.25, 24.06], [-9.37, -9.64, 23.98], [-4.91, -10.59, 23.02], [-7.5, -9.45, 22.21], [-5.41, -0.41, 21.91], [-3.08, -8.61, 21.46], [-7.45, -7.47, 20.49], [-5.73, -9.49, 20.33], [-8.22, -9.96, 19.27]], "relaxed_positions_A": [[-6.21, -3.9, 6.95], [-4.44, -5.54, 7.66], [-4.44, -2.74, 8.1], [-6.21, -1.08, 8.92], [-4.44, -4.47, 9.89], [-6.22, -2.78, 10.71], [-9.77, -11.11, 11.22], [-4.44, -1.72, 12.06], [-6.21, -3.84, 13.03], [-4.46, -5.54, 13.88], [-4.42, -2.76, 14.36], [-6.21, -1.1, 15.1], [-4.39, -4.28, 16.22], [-6.32, -2.78, 17.0], [-6.32, -0.03, 17.35], [-4.41, -1.86, 18.22], [-2.66, -3.9, 6.95], [-7.99, -5.54, 7.66], [-0.89, -2.74, 8.1], [-2.66, -1.08, 8.92], [-7.99, -4.47, 9.89], [-2.66, -2.78, 10.71], [-6.21, -11.11, 11.22], [-0.89, -1.72, 12.06], [-2.66, -3.84, 13.03], [-7.99, -5.57, 13.87], [-0.89, -2.78, 14.37], [-2.66, -1.11, 15.26], [-8.07, -4.53, 16.1], [-2.47, -2.79, 17.12], [-2.62, -0.01, 17.71], [-0.78, -1.55, 18.46], [-6.21, -9.45, 6.95], [-4.44, -11.1, 7.66], [-4.44, -8.3, 8.1], [-6.21, -6.64, 8.92], [-4.44, -10.02, 9.89], [-6.22, -8.34, 10.71], [-6.21, -5.55, 11.22], [-4.44, -7.28, 12.06], [-6.21, -9.4, 13.03], [-0.93, 0.0, 13.81], [-4.4, -8.31, 14.34], [-6.21, -6.76, 15.13], [-4.51, -10.07, 16.01], [-6.05, -8.38, 17.07], [-6.15, -5.56, 17.27], [-4.19, -9.48, 18.61], [-9.76, -9.45, 6.95], [-7.99, -11.1, 7.66], [-7.99, -8.3, 8.1], [-2.66, -6.64, 8.92], [-7.99, -10.02, 9.89], [-2.66, -8.34, 10.71], [-2.66, -5.55, 11.22], [-7.99, -7.28, 12.06], [-9.76, -9.4, 13.03], [-7.93, -11.11, 13.88], [-8.03, -8.34, 14.39], [-2.7, -6.61, 15.24], [-7.96, -9.97, 16.22], [-2.73, -8.36, 17.06], [-2.85, -5.62, 17.57], [-7.97, -7.16, 18.16], [-7.44, -3.98, 31.45], [-2.19, -2.14, 31.46], [-4.82, -3.07, 30.76], [-7.5, -2.12, 29.65], [-2.15, -4.01, 29.66], [-6.6, -4.92, 28.81], [-0.39, -0.27, 27.81], [-5.7, -2.15, 27.81], [-1.27, -3.06, 26.89], [-7.48, -5.84, 25.92], [-5.71, -3.99, 25.92], [-6.6, -1.21, 24.97], [-7.51, -3.98, 24.02], [-2.18, -2.14, 23.97], [-4.66, -2.93, 23.03], [-7.41, -2.06, 22.19], [-2.1, -3.97, 21.96], [-2.83, -1.42, 20.73], [-0.17, -0.1, 20.31], [-5.99, -2.38, 20.01], [-8.04, -4.23, 18.98], [-3.89, -7.69, 31.45], [-5.75, -5.85, 31.46], [-8.38, -6.77, 30.76], [-3.95, -5.83, 29.65], [-5.7, -7.72, 29.66], [-3.05, -8.63, 28.81], [-3.94, -3.98, 27.81], [-2.15, -5.86, 27.81], [-4.82, -6.77, 26.89], [-3.93, -9.55, 25.92], [-9.26, -7.69, 25.92], [-3.05, -4.91, 24.97], [-3.88, -7.62, 24.07], [-5.69, -5.8, 24.09], [-8.36, -6.7, 23.17], [-3.96, -5.71, 22.18], [-5.65, -7.7, 22.27], [-6.45, -4.85, 21.47], [-3.9, -4.02, 19.92], [-2.34, -6.06, 20.28], [-4.88, -6.8, 19.28], [-3.89, -0.28, 31.45], [-9.3, -9.56, 31.46], [-4.82, -10.48, 30.76], [-7.5, -9.53, 29.65], [-5.7, -0.3, 29.66], [-3.05, -1.21, 28.81], [-7.49, -7.68, 27.81], [-5.7, -9.56, 27.81], [-8.37, -10.48, 26.89], [-3.93, -2.13, 25.92], [-2.16, -0.28, 25.92], [-6.6, -8.62, 24.97], [-3.94, -0.24, 24.07], [-9.37, -9.64, 23.99], [-4.89, -10.59, 23.01], [-7.51, -9.46, 22.25], [-5.4, -0.44, 21.96], [-3.07, -8.57, 21.43], [-7.46, -7.49, 20.51], [-5.73, -9.48, 20.38], [-8.2, -9.98, 19.25]], "largest_force_eV_per_A": 0.034}, "notes_on_the_results": {"warnings": ["The interface has rearranged, moving an atom of Ge in IrGe by 2.2 Å and an atom of Lu in LuRh₂ by 1.3 Å. The work includes that, and another search could end elsewhere."]}, "run_times": ["structure search with the learned potential PET-MAD and D3 (127 atoms): 286 s on 16 vCPUs (AMD EPYC).", "r²SCAN+rVV10 relaxation of a slab in our DFT code, 6 runs (63 to 127 atoms): 146 to 2,706 s each on 16 vCPUs (AMD EPYC, Intel Xeon).", "r²SCAN+rVV10 single point of a slab in our DFT code, 3 runs (127 atoms): 546 to 729 s each on 60 vCPUs (AMD EPYC).", "r²SCAN+rVV10 relaxation of a slab in our DFT code (64 atoms): 215 s on 16 vCPUs (AMD EPYC).", "r²SCAN+rVV10 single point of a slab in our DFT code (64 atoms): 250 s on 16 vCPUs (AMD EPYC).", "r²SCAN+rVV10 single point of a slab in our DFT code, 3 runs (63 atoms): 413 to 557 s each on 16 vCPUs (Intel Xeon)."]}